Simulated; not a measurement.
{"formula": "K2AgCeCl8", "space_group": "P-1", "property": "orbital make-up of the electronic states", "method": {"name": "r²SCAN+rVV10, with Löwdin's projections of the states", "program": "our DFT code", "known_error": "In our tests on 61 crystals, our DFT code and VASP agreed within 0.05 eV on a centre and 1 point on a share nine times in ten, but another choice of orbitals often changes a share by 10 to 60% of itself, and typically moves a centre by 0.1 eV, or by 0.3 for an early metal's d and 0.7 for a metal's p."}, "notes": ["Our DFT code projects the states on free atoms' orbitals, made orthogonal by Löwdin's method, and our own script averages over energy, so counts and shares are approximate.", "A shell's centre is the mean energy of the middle 80% of its filled states, over all its element's atoms, and its marks are the means around their 10% and 90% points. Its count includes its share of the bonds, so a formally empty shell has one too.", "Energies are from the valence-band top, and states are counted down to −12 eV, or −17 for K 3p, Ce 5d and Cl 3p. A shell may have gaps between its marks, so its centre is a mean and needn't be a level. Weight in a distant band can pull a mark far out, and the centre too.", "The shares of the highest filled and the lowest empty state are means over any states that are degenerate with them. Those within 0.3 eV can differ, since a flatter band nearby can outweigh that state.", "The rest of the states lies in shells that aren't named, such as most elements' outer s, or in no orbital, as between the atoms. Most metals' empty p shells aren't projected on, so their neighbours' counts and shares take in part of that weight.", "The d shell of Ce is wide enough to take in part of the neighbours' states, so its weight in the filled states can be too high.", "These states are calculated without spin–orbit coupling, which would split Ce 4f.", "The remaining notes are on the crystal's structure and ground state.", "Without a U, the gap in r²SCAN+rVV10 of a compound with moments on an open d shell can be several times too narrow.", "r²SCAN+rVV10 can choose the wrong magnetic order, or give one to a crystal that really has none."], "caution": "The crystal's structure or ground state is in some doubt; see the notes after the results.", "structure": {"cell": {"a": 6.76, "b": 7.275, "c": 7.981, "alpha": 77.32, "beta": 76.94, "gamma": 71.9}, "sites": [["K", "2i", 0.4224, 0.3591, 0.2802], ["Ag", "1a", 0, 0, 0], ["Ce", "1b", 0, 0, 0.5], ["Cl", "2i", 0.2466, 0.037, 0.1846], ["Cl", "2i", 0.1914, 0.6286, 0.5592], ["Cl", "2i", 0.1869, 0.6612, 0.0128], ["Cl", "2i", 0.2659, 0.0857, 0.642]], "relaxed_in": "r²SCAN+rVV10", "starting_structure": "a calculated one from the Alexandria database"}, "values": {"filled_shells": {"K 3p": {"electrons_per_atom": 6.0, "centre_eV": -11.8, "lower_mark_eV": -11.8, "upper_mark_eV": -11.7}, "Ag 4d": {"electrons_per_atom": 9.5, "centre_eV": -3.16, "lower_mark_eV": -4.3, "upper_mark_eV": -1.1}, "Ce 5d": {"electrons_per_atom": 2.0, "centre_eV": null, "lower_mark_eV": null, "upper_mark_eV": -2.2}, "Ce 4f": {"electrons_per_atom": 1.0, "centre_eV": -1.71, "lower_mark_eV": -2.3, "upper_mark_eV": -1.1}, "Cl 3p": {"electrons_per_atom": 5.4, "centre_eV": -1.94, "lower_mark_eV": -3.4, "upper_mark_eV": -0.7}}, "shares_within_0.3_eV_of_the_valence_band_top_percent": {"Cl 3p": 65, "Ag 4d": 26, "Ce 4f": 3, "Ce 5d": 1, "the rest": 4}, "shares_within_0.3_eV_of_the_conduction_band_bottom_percent": {"Ce 4f": 84, "Cl 3p": 10, "Ag 4d": 5, "the rest": 1}, "shares_of_the_highest_filled_state_percent": {"Cl 3p": 65, "Ag 4d": 26, "Ce 4f": 3, "Ce 5d": 1, "the rest": 5}, "shares_of_the_lowest_empty_state_percent": {"Cl 3p": 43, "Ag 4d": 27, "Ce 4f": 24, "Ce 5d": 1, "the rest": 5}}, "ground_state": {"method": "r²SCAN+rVV10", "program": "our DFT code", "energy_above_hull_meV_per_atom": 61, "magnetic_order": "antiferromagnetic", "kind_of_order_is_decided_in_this_method": false}, "notes_on_the_results": {"notes": ["Part of Ce 5d lies far down, among the s bands, which pull its lower mark down to −14.5 eV, and can pull its centre too, which comes out at −4.60 eV, so neither is given as a value.", "The highest energy at which K 3p holds most of the states is −11.70 eV, and the next band begins 6.85 eV above that.", "The remaining notes are on the crystal's structure and ground state.", "The crystal's relaxation moved far from the starting structure.", "The magnetic order is undecided, since the lowest states are too close to rank with confidence.", "The gap depends on the order: in r²SCAN+rVV10 and on the same k-points, another state, with a net moment of 1.0 μB per formula unit, has a gap that is 0.09 eV narrower."]}, "run_times": {"this_property": ["Our DFT code, r²SCAN+rVV10 single point with density of states (24 atoms, 60 k-points, 288-point k-mesh for the density of states, spin-polarised): 6.8 min on 16 vCPUs (Intel Xeon)."]}}